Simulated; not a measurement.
{"material": "amorphous Ti₈₅Bi₈Si₇ oxide", "nominal_atomic_percent": {"Bi": 2.7, "O": 66.22, "Si": 2.36, "Ti": 28.72}, "how_its_cells_were_made": "The learned potential PET-MAD-S 1.6 cooled 6 melts of about 100 atoms (starting temperature 3000 to 3200 K) at 66 to 69 K/ps, with its pressure corrected to DFT's, to 45% of their starting temperature, and then to 300 K in a few ps. VASP, in r²SCAN+rVV10 without spin, then relaxed each glass's atoms and volume at 0 K. Springs kept the hot anions from pairing. So fast a quench leaves more disorder than a real glass has, and the composition may really crystallise or unmix.", "cell": "Number 2 of 6. One cell's values scatter about the glass's.", "atoms_in_the_cell": {"Bi": 4, "O": 68, "Si": 2, "Ti": 29}, "structure": {"method": "A learned potential's quench, last relaxed in r²SCAN+rVV10 by our DFT code.", "cubic_cell_side_angstrom": 10.898, "positions_angstrom": {"Bi": [[8.46, 10.31, 5.74], [2.2, 0.57, 7.39], [9.74, 3.56, 4.76], [6.63, 4.46, 3.27]], "O": [[4.44, 4.39, 6.79], [5.42, 7.22, 0.54], [9.88, 4.95, 6.44], [5.1, 10.63, 10.58], [6.65, 2.09, 1.56], [3.1, 8.9, 1.5], [1.88, 8.99, 3.85], [10.26, 8.32, 5.13], [7.54, 8.51, 4.47], [0.52, 7.85, 0.38], [2.29, 10.64, 10.3], [4.85, 8.12, 3.14], [7.61, 5.26, 10.82], [6.44, 7.08, 9.15], [10.35, 3.59, 8.61], [3.52, 1.02, 5.33], [0.95, 6.23, 9.45], [9.73, 0.13, 4.24], [2.65, 3.39, 9.77], [6.82, 0.88, 7.33], [1.82, 4.84, 7.24], [3.97, 8.59, 9.18], [1.78, 6.78, 2.21], [0.57, 1.63, 6.44], [6.21, 6.09, 4.62], [1.05, 2.32, 0.67], [7.54, 0.65, 10.07], [5.89, 8.18, 6.8], [4.89, 2.87, 3.6], [9.39, 0.27, 8.08], [9.9, 0.07, 10.78], [9.44, 5.94, 8.97], [7.55, 3.69, 5.06], [2.24, 4.52, 1.23], [3.99, 5.59, 2.73], [0.26, 7.0, 6.99], [8.84, 4.06, 2.65], [4.64, 10.47, 7.61], [5.55, 2.33, 6.0], [10.14, 8.7, 2.58], [8.3, 7.57, 7.19], [1.61, 6.35, 4.79], [2.21, 8.94, 6.68], [0.73, 1.22, 9.04], [7.75, 7.01, 2.04], [0.57, 4.12, 3.07], [7.56, 3.67, 8.28], [10.61, 5.11, 0.57], [3.94, 7.21, 5.57], [3.16, 6.6, 10.88], [3.08, 2.48, 7.28], [4.37, 0.11, 2.74], [6.71, 0.18, 4.84], [8.17, 10.67, 1.82], [8.95, 2.1, 6.41], [7.23, 9.52, 8.62], [8.65, 8.13, 10.52], [9.79, 1.68, 1.99], [4.85, 4.89, 9.45], [3.7, 2.3, 1.05], [4.5, 9.58, 5.19], [3.67, 6.69, 7.87], [5.15, 2.05, 9.06], [9.01, 2.98, 0.02], [2.88, 4.23, 4.76], [9.16, 6.17, 4.33], [10.37, 8.97, 8.86], [0.81, 10.49, 1.68]], "Si": [[2.46, 3.13, 0.45], [6.99, 8.04, 7.98]], "Ti": [[5.71, 7.72, 4.84], [5.32, 0.39, 5.95], [4.07, 3.43, 8.61], [8.93, 10.1, 9.43], [2.08, 5.15, 3.28], [3.88, 2.83, 5.51], [9.55, 6.77, 6.12], [1.16, 8.0, 5.43], [10.35, 1.86, 7.78], [0.26, 5.21, 7.96], [10.18, 3.6, 1.56], [3.68, 9.59, 10.68], [1.33, 6.03, 0.36], [4.54, 6.62, 9.57], [9.84, 10.78, 2.49], [7.26, 2.7, 6.76], [4.96, 1.74, 2.21], [10.27, 7.49, 9.77], [8.68, 4.31, 9.59], [1.04, 8.69, 2.03], [7.29, 6.96, 0.23], [3.71, 9.55, 3.52], [8.75, 7.66, 3.39], [3.95, 7.03, 1.72], [8.15, 1.34, 0.82], [0.76, 0.64, 10.81], [3.94, 8.51, 7.17], [3.2, 5.6, 6.27], [5.97, 0.42, 9.02]]}}, "density": {"method": "The volume that VASP's r²SCAN+rVV10 gave after the learned potential's quench.", "known_error": "It was 4% from the measured density (root mean square) in 45 oxide glasses and dense films.", "g_per_cm3": 4.32}, "thermal_conductivity": {"method": "Calculated by the harmonic theory of Allen and Feldman, in r²SCAN+rVV10 without spin, by our plane-wave PAW DFT code. That relaxed the cell's atoms again at its volume, to 0.003 eV/Å, and found its force constants by perturbation theory, at 500 eV and Γ. They were interpolated to 4×4×4 wavevectors, with the long-ranged forces of the Born charges. A mode's diffusivity sums its couplings to the others by the heat flux, and we gave that sum's delta function a Gaussian's standard deviation of 1.1 meV, which is four spacings of the lower half of the modes. The modes have Bose–Einstein statistics, and the structure is frozen at every temperature. Anharmonicity, the long free paths of sound waves, any electrons' heat and a film's interfaces are left out.", "known_error": "It usually reads low, and it failed its check on films. For about 55 bulk oxide glasses at room temperature, it gave a median 0.8 of the measured value, and 0.65 to 1.1 for eight in ten. About a quarter of those were measured as diffusivities, which we multiplied by our own heat capacities. For 19 oxide and nitride films the median was 0.8 too, but that range was 0.5 to 1.6, and it predicted the changes between one laboratory's films no better than assuming none. In–Zn and In–Ga–Zn oxides read 0.45 to 0.75, and no oxide of Hf or Zr could be checked. Other temperatures are nearly unchecked, and the cold values can be much lower still, as Si₃N₄'s was at 100 K.", "cautions": ["Some of these results are doubtful; see the notes after them."], "at_300_k_w_per_m_k": 0.992, "along_x_y_and_z_at_300_k_w_per_m_k": [0.999, 1.01, 0.97], "by_temperature_w_per_m_k": {"100 K": 0.436, "150 K": 0.646, "200 K": 0.8, "250 K": 0.911, "300 K": 0.992, "400 K": 1.09, "500 K": 1.15, "600 K": 1.19}, "notes_on_the_results": {"cautions": ["In this cell, some interpolated modes away from Γ are imaginary, and are left out."]}}, "dielectric_response": {"method": "Perturbation theory in r²SCAN+rVV10 by our DFT code, on a shifted 2×2×2 mesh, with the ions' part from the harmonic modes at Γ. One soft mode can dominate that part in a cell.", "known_error": "These weren't themselves checked against measurements. In 356 oxide cells both constants were a median 2% above those of a method in VASP, whose static constant erred by about 25% against measured oxides. That one was 1.6 to 1.8 times too high for five of nine films with much La or Zr, and only 0.4 to 0.6 of the four highest measured constants, those of Nb₂O₅, SrTa₂O₆, LaLuO₃ and a bismuth borate.", "electronic_dielectric_constant": 5.05, "static_dielectric_constant": 27.6, "mean_born_charges_e": {"Bi": 4.55, "O": -2.59, "Si": 4.11, "Ti": 5.15}}, "run_times": ["r²SCAN+rVV10 relaxation, perturbation theory with a field and Allen–Feldman sums in our DFT code (103 atoms): 653 s on 16 vCPUs (AMD EPYC)."]}